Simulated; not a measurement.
{"formula": "Sr2Fe2OS2F2", "space_group": "I4/mmm", "property": "Bader charges", "method": {"name": "r²SCAN, with Bader's analysis of the density", "program": "our DFT code", "known_error": "In our tests on over 100 crystals, our DFT code's and VASP's mean charges of an element differed by 0.01 e in the median, and by about 0.3 e at most, in perchlorates, where our DFT code's match a calculation with all the electrons."}, "notes": ["A Bader charge is not an oxidation state: in a salt it's usually smaller, and in an alloy it also counts how the atoms share the space.", "Our own script averages the atoms' charges, and gives any maximum of the density on a bond between two like atoms of a non-metal or metalloid to those atoms.", "The remaining notes are on the crystal's structure and ground state.", "r²SCAN can choose the wrong magnetic order, or give one to a crystal that really has none."], "caution": "The crystal's structure or ground state is in some doubt; see the notes after the results.", "structure": {"cell": {"a": 4.013, "c": 18.081}, "sites": [["Sr", "4e", 0, 0, 0.1708], ["Fe", "4c", 0, 0.5, 0], ["O", "2a", 0, 0, 0], ["S", "4e", 0, 0, 0.4071], ["F", "4d", 0, 0.5, 0.25]], "relaxed_in": "r²SCAN", "starting_structure": "a measured one from the Crystallography Open Database"}, "values": {"mean_charges_e": {"Sr": 1.64, "Fe": 1.19, "O": -1.35, "S": -1.3, "F": -0.86}, "mean_basin_volumes_Å3": {"Sr": 16.6, "Fe": 10.4, "O": 12.1, "S": 26.2, "F": 13.6}}, "ground_state": {"method": "r²SCAN", "program": "our DFT code", "energy_above_hull_meV_per_atom": 23, "magnetic_order": "antiferromagnetic"}, "notes_on_the_results": {"notes": ["The remaining notes are on the crystal's structure and ground state.", "Without a U, the gap in r²SCAN of a compound with moments on an open d shell can be several times too narrow."]}, "run_times": {"this_property": ["Our DFT code, r²SCAN single point with Bader charges (36 atoms, 75 k-points, spin-polarised): 44 s on 16 vCPUs (AMD EPYC)."]}}